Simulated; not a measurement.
{"formula": "YScGaAl", "space_group": "F-43m", "property": "plasma frequency and Fermi velocity", "method": {"name": "r²SCAN", "program": "The DFT code and BoltzTraP2 26.3.1", "known_error": "In our tests on 28 metals, its plasma frequencies missed the measured ones by 13% in the median and were mostly too high, most of all in the magnets Fe and FeSn, at 1.7 and 2.6 times the measured."}, "notes": ["BoltzTraP2 interpolated the bands from 560 irreducible k-points. The sums over the Fermi surface are at 300 K, without spin–orbit coupling. The plasma frequency is Drude's, unscreened. All electrons are taken to have one mean free path λ, which isn't calculated. Correlations that make electrons heavier are left out."], "structure": {"cell": {"a": 6.954}, "sites": [["Y", "4a", 0, 0, 0], ["Sc", "4b", 0.5, 0.5, 0.5], ["Ga", "4c", 0.25, 0.25, 0.25], ["Al", "4d", 0.75, 0.75, 0.75]], "relaxed_in": "r²SCAN", "starting_structure": "a calculated one from the Alexandria database"}, "values": {"plasma_frequency_eV": 3.88, "rms_fermi_velocity_1e5_m_per_s": 5.62, "resistivity_times_mean_free_path_1e-16_ohm_m2": 20.5}, "ground_state": {"method": "r²SCAN", "program": "dft", "energy_above_hull_meV_per_atom": 127, "magnetic_order": "none"}, "notes_on_the_results": {"notes": ["On their own k-mesh, these sums have 0.38 states per eV and atom at the Fermi level."]}, "run_times": {"this_property": ["r²SCAN single point with band energies, 7 runs (4 atoms, 8×8×8 k-mesh): from 8 s (bands at 104 k-points) to 22 s (bands at 320 k-points) on 4 vCPUs (Intel Xeon), summing to 1.7 min.", "BoltzTraP2, band interpolation and Boltzmann transport, 4 runs (4 atoms, 3 bands): from 6 s (45 irreducible k-points) to 10 s (560 irreducible k-points) on 4 vCPUs (AMD EPYC), summing to 31 s.", "Together these used 9.0 vCPU-minutes."]}}